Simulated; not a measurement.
{"formula": "Er3Al5O12", "space_group": "Ia-3d", "property": "sound speeds, the Debye temperature, and rough estimates of the thermal conductivity", "method": {"name": "Christoffel's equation for sound, starting from the crystal as relaxed in revTPSS", "program": "VASP 6.6.1", "run_in": "revTPSS", "by_quantity": ["Debye temperature, longitudinal speed of sound, transverse speed of sound: revTPSS, from the elastic constants"], "in_general": "The elastic constants, from strained cells in the ground state's own method, give the speeds and the Debye temperature. Cahill's model gives the conductivity of a glass, and Slack's formula a rough one for the crystal, with no scattering calculated and the anharmonicity guessed from Poisson's ratio. In our test on 51 measured crystals, with r²SCAN's elastic constants, Slack's was typically off by a factor of 2.6, either way. The ground state's own program gives the stresses. Our own scripts fit the elastic constants to them, and apply the published formulas.", "caveats": ["Our PAW files hold the 4f electrons of Er in the core, as those of a trivalent ion, so its 4f moments and levels are left out unless a method treats that shell by name."]}, "values": {"longitudinal_sound_speed_of_a_polycrystal_in_km/s": 7.16, "shear_sound_speed_of_a_polycrystal_in_km/s": 4.11, "Debye_mean_of_the_sound_speeds_in_km/s": 4.57, "highest_sound_speed_in_any_direction_in_km/s": 7.18, "lowest_sound_speed_in_any_direction_in_km/s": 4.08, "acoustic_impedance_of_a_polycrystal_in_MRayl": 45.9, "Debye_temperature_from_the_elastic_constants_in_K": 616, "least_lattice_thermal_conductivity_at_300_K_by_Cahill's_model_in_W/(m_K)": 1.38, "lattice_thermal_conductivity_at_300_K_by_Slack's_formula_in_W/(m_K)": 5.3}, "structure": {"cell": {"a": 11.972}, "sites": [["Er", "24c", 0.125, 0, 0.25], ["Al", "16a", 0, 0, 0], ["Al", "24d", 0.375, 0, 0.25], ["O", "96h", 0.03, 0.0521, 0.6492]], "relaxed_in": "revTPSS", "starting_structure": "a measured one from the Crystallography Open Database"}, "notes_on_the_results": {"notes": ["Sound, from the elastic constants by VASP's revTPSS: in a polycrystal 7.16 km/s lengthwise and 4.11 in shear, from a bulk modulus of 184 GPa, a shear modulus of 108 GPa and a density of 6.42 g/cm³. Its acoustic impedance is 45.9 MRayl.", "The three waves' speeds in km/s are 7.13, 4.13 and 4.13 along a. Over all directions they range from 4.08 to 7.18.", "Debye temperature: 616 K, from a mean speed of 4.57 km/s, which is over the single crystal's directions and weights the slowest waves most.", "Cahill's model gives 1.38 W/(m K) at 300 K for the conductivity that its lattice would have as a glass, which is roughly the least that it could have.", "Slack's formula gives 5.3 W/(m K) at 300 K, for 80 atoms in the primitive cell and a Grüneisen parameter of 1.52, which is only guessed from Poisson's ratio, 0.25. No scattering of phonons was calculated."]}, "run_times": {"this_calculation": ["The learned potential PET-OMat, finite-difference Hessian to precondition DFT's relaxation, 2 runs (80 atoms): 22 to 23 s each on 4 vCPUs (AMD EPYC).", "VASP, revTPSS relaxation in a fixed cell for the elastic constants, 2 runs (80 atoms, 3×3×3 k-mesh, 3 steps): 30 to 69 min each on 32 vCPUs (AMD EPYC).", "Together these used 53 vCPU-hours."]}}